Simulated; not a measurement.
{"formula": "MgGeSe3", "space_group": "P2_1/m", "property": "large polarons", "method": {"name": "r²SCAN+rVV10, by Fröhlich's model and Feynman's solution of it, from the band masses, the Born charges and the vibrations at Γ, with the response to a field in r²SCAN", "program": "dft", "known_error": "In our tests on six simple semiconductors and halides, the electrons' coupling lay within 20% of the value that follows from measurements in five (listed by Devreese, arXiv:cond-mat/0004497) and was half of it in CuCl (whose measured phonon we took from memory), and holes, edges of d or f bands and compounds of Pb, Bi or Po weren't tested."}, "notes": ["Spin–orbit coupling is left out. Where an edge is made of the levels of Se, other than s levels, it can change that carrier's mass severalfold, and the other values change with the mass.", "Masses are in electron masses, at the polar phonons' energy from each band edge, and α is the Fröhlich coupling. The model leaves out short-range forces, which can trap a carrier whatever its α."], "caution": "Some of these results are doubtful; see the notes after them.", "values": {"electron_frohlich_coupling": null, "electron_polaron_binding_meV": null, "electron_polaron_mass_m_e": null, "hole_frohlich_coupling": null, "hole_polaron_binding_meV": null, "hole_polaron_mass_m_e": null, "mean_longitudinal_polar_phonon_meV": null}, "structure": {"cell": {"a": 6.377, "b": 3.78, "c": 10.915, "beta": 99.06}, "sites": [["Mg", "2e", 0.0984, 0.25, 0.1711], ["Ge", "2e", 0.3198, 0.25, 0.7376], ["Se", "2e", 0.1869, 0.25, 0.9267], ["Se", "2e", 0.6673, 0.25, 0.7076], ["Se", "2e", 0.8654, 0.25, 0.3724]], "relaxed_in": "r²SCAN+rVV10", "starting_structure": "a calculated one from the Alexandria database"}, "ground_state": {"method": "r²SCAN+rVV10", "program": "dft", "energy_above_hull_meV_per_atom": 92, "magnetic_order": "none"}, "notes_on_the_results": {"notes": ["A vibration at Γ is too near zero to tell whether the crystal would distort. It lies at 19i cm⁻¹, and its kinetic energy is 83% Se and 11% Mg.", "ε∞ is 6.47. What follows is for the undistorted crystal, and leaves out any vibration that stays imaginary with the long wave's own field. By the others, 1/ε∞ − 1/ε₀, as a mean over directions, is 0.0518. The longitudinal polar modes that screen most lie between 26 and 42 meV. Of all this, only ε∞ counts as a value.", "Electrons, at Γ: the conductivity mass is 0.25, and α uses ⟨√m⟩² = 0.37. Summed over the polar modes, α is 0.64, and with a mean phonon of 33 meV the length √(ħ/2mω) is 17.7 Å. The polaron is bound by 21.0 meV, and its mass is 0.30. With the band's anisotropy, the coupling is taken to add to the polaron's mass as α = 0.90 would in a round band. By direction and band, the masses run from about 0.12 to 4.0 or more, so one mass stands for them only roughly. None of these numbers for the electrons counts as a value, since the crystal may distort.", "Holes, at Γ: the conductivity mass is 0.67, and α uses ⟨√m⟩² = 1.2. Summed over the polar modes, α is 1.14, and with a mean phonon of 33 meV the length √(ħ/2mω) is 10.0 Å. The polaron is bound by 37.7 meV, and its mass is 0.97. With the band's anisotropy, the coupling is taken to add to the polaron's mass as α = 1.98 would in a round band. By direction and band, the masses run from about 0.23 to 4.9 or more, so one mass stands for them only roughly. None of these numbers for the holes counts as a value, since the crystal may distort.", "With so narrow a calculated gap, ε∞ and a light band's mass can be far off, and the polarons' values with them.", "The remaining notes are on the crystal's structure and ground state.", "At its size, the gap in r²SCAN+rVV10 is typically 20 to 40% too narrow, by our tests, and can be under half the real one."]}, "run_times": {"this_property": ["r²SCAN+rVV10 finite-difference Γ-point phonons with their ground state (10 atoms, 80 k-points): 82 s on 16 vCPUs (Intel Xeon).", "r²SCAN DFPT permittivity and Born charges with their ground state (10 atoms, 80 k-points, 180-point k-mesh for the density and further k-points of its own for the field's response): 73 s on 16 vCPUs (Intel Xeon).", "r²SCAN+rVV10 single point with band energies (10 atoms, 80 k-points, bands at 105 k-points): 14 s on 16 vCPUs (Intel Xeon).", "Together these used 45 vCPU-minutes."]}}